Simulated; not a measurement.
{"formula": "YRuCuGe2", "space_group": "I-4m2", "property": "magnetic ground state among collinear orders", "method": {"name": "r²SCAN", "program": "dft", "known_error": "On metals with no moment on V to Ni or in an f shell in our tests, it told rightly whether a magnet has a net moment or is an antiferromagnet in 4 of 7, gave moments to 7 of 18 that have no magnetic order, and made weak magnets' moments several times too large. Its competing phases and elements may have used any of our builds. Put on one zero, their energies agreed within 0.13 meV per atom in nine of ten, but about one magnetic run in fifty ended in another state."}, "notes": ["The moments are spins alone, and a site's is that within a sphere whose radius is about 0.4 of its atom's shortest bond."], "caution": "Some of these results are doubtful; see the notes after them.", "values": {"magnetic_order": "antiferromagnetic", "kind_of_order_is_decided_in_this_method": false, "net_moment_μB_per_formula_unit": 0.0, "site_moments_μB": {"Ru": [0.31, -0.31]}}, "structure": {"cell": {"a": 4.049, "c": 10.446}, "sites": [["Y", "2a", 0, 0, 0], ["Ru", "2c", 0, 0.5, 0.25], ["Cu", "2d", 0, 0.5, 0.75], ["Ge", "4e", 0, 0, 0.3796]], "relaxed_in": "r²SCAN", "starting_structure": "a calculated one from the Alexandria database"}, "ground_state": {"method": "r²SCAN", "program": "dft", "energy_above_hull_meV_per_atom": 95}, "notes_on_the_results": {"notes": ["The magnetic order is undecided, since the lowest states are too close to rank with confidence. The values are for one of them. Spins are opposed in all of the Ru–Ru pairs at 4.05 Å and in none at 5.73 Å. The spins form alternating (110) layers, 2.9 Å apart. Only some starts reach its moments, and DFT often gives such a metal moments that the real one lacks, so this one's may not be real.", "This is the lowest state found from six collinear starts. With the two compared states relaxed and with the full k-points, this state lies 3.0 meV per Ru below the state without moments.", "The ground state leaves out spin–orbit coupling, which is strong on Ru, and can change or remove the moments, and with them the order and any gap."]}}